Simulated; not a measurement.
{"formula": "RhSeCl", "space_group": "P3m1", "property": "Bader charges", "method": {"name": "r²SCAN+rVV10, with Bader's analysis of the density", "program": "our DFT code", "known_error": "In our tests on over 100 crystals, our DFT code's and VASP's mean charges of an element differed by 0.01 e in the median, and by about 0.3 e at most, in perchlorates, where our DFT code's match a calculation with all the electrons."}, "notes": ["A Bader charge is not an oxidation state: in a salt it's usually smaller, and in an alloy it also counts how the atoms share the space.", "Our own script averages the atoms' charges, and gives any maximum of the density on a bond between two like atoms of a non-metal or metalloid to those atoms.", "The remaining notes are on the crystal's structure and ground state.", "In our tests on compounds of Rh, Ir, Pd, Pt or Au with oxygen or a halogen, the gap in r²SCAN+rVV10 was typically 30 to 50% narrower than HSE06's, which may itself be too wide."], "structure": {"cell": {"a": 3.501, "c": 5.836}, "sites": [["Rh", "1a", 0, 0, 0], ["Se", "1b", "1/3", "2/3", 0.2215], ["Cl", "1c", "2/3", "1/3", 0.7417]], "relaxed_in": "r²SCAN+rVV10", "starting_structure": "a calculated one from the Alexandria database"}, "values": {"mean_charges_e": {"Rh": 0.51, "Se": -0.02, "Cl": -0.49}, "mean_basin_volumes_Å3": {"Rh": 14.8, "Se": 23.6, "Cl": 23.5}}, "ground_state": {"method": "r²SCAN+rVV10", "program": "our DFT code", "energy_above_hull_meV_per_atom": 0, "magnetic_order": "none"}, "notes_on_the_results": {"notes": ["The remaining notes are on the crystal's structure and ground state.", "The crystal's relaxation began in space group Cm with 3 atoms in the primitive cell, and ended within 0.03 Å of the higher symmetry of space group P3m1."]}, "run_times": {"this_property": ["Our DFT code, r²SCAN+rVV10 single point with Bader charges (3 atoms, 576 k-points): 10 s on 4 vCPUs (AMD EPYC)."]}}